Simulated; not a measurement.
{"formula": "Mg5Cu6Al", "space_group": "Immm", "property": "orbital make-up of the electronic states", "method": {"name": "r²SCAN, with Löwdin's projections of the states", "program": "our DFT code", "known_error": "In our tests on 61 crystals, our DFT code and VASP agreed within 0.05 eV on a centre and 1 point on a share nine times in ten, but another choice of orbitals often changes a share by 10 to 60% of itself, and typically moves a centre by 0.1 eV, or by 0.3 for an early metal's d and 0.7 for a metal's p."}, "notes": ["Our DFT code projects the states on free atoms' orbitals, made orthogonal by Löwdin's method, and our own script averages over energy, so counts and shares are approximate.", "A shell's centre is the mean energy of the middle 80% of its filled states, over all its element's atoms, and its marks are the means around their 10% and 90% points. Its count includes its share of the bonds, so a formally empty shell has one too.", "Energies are from the Fermi level, and states are counted down to −12 eV, or −17 for Al 3p. A shell may have gaps between its marks, so its centre is a mean and needn't be a level. Weight in a distant band can pull a mark far out, and the centre too.", "Densities of states are of both spins, and are converged to about 5%, except beside narrow peaks and in dips. Those at the Fermi level are averaged over about 0.1 eV, so beside a steep edge they take in its tail."], "caution": "Some of these results are doubtful; see the notes after them.", "structure": {"cell": {"a": 4.35, "b": 6.213, "c": 13.098}, "sites": [["Mg", "2a", 0, 0, 0], ["Mg", "4i", 0, 0, 0.3248], ["Mg", "4j", 0.5, 0, 0.1639], ["Cu", "4h", 0, 0.2229, 0.5], ["Cu", "8l", 0, 0.2653, 0.158], ["Al", "2d", 0.5, 0, 0.5]], "relaxed_in": "r²SCAN", "starting_structure": "a calculated one from the Alexandria database"}, "values": {"filled_shells": {"Cu 3d": {"electrons_per_atom": 9.8, "centre_eV": -3.39, "lower_mark_eV": -4.1, "upper_mark_eV": -2.7}, "Al 3p": {"electrons_per_atom": 3.3, "centre_eV": -3.57, "lower_mark_eV": -6.5, "upper_mark_eV": -0.7}}, "states_at_the_fermi_level_per_eV_per_atom": 0.25, "mean_states_per_eV_per_atom_in_ranges_from_the_fermi_level": {"−1.5 to 0 eV": 0.31, "−0.3 to 0 eV": 0.26, "0 to 0.3 eV": 0.25, "0 to 1.5 eV": 0.25}, "shares_at_the_fermi_level_percent": {"Al 3p": 11, "Cu 3d": 11, "the rest": 78}, "states_at_the_fermi_level_per_eV_per_atom_of_its_element": {"Cu 3d": 0.053, "Al 3p": 0.35}}, "ground_state": {"method": "r²SCAN", "program": "our DFT code", "energy_above_hull_meV_per_atom": 62, "magnetic_order": "none"}, "notes_on_the_results": {"notes": ["Within 1.5 eV of the Fermi level the density of states, per eV and atom and averaged over about 0.1 eV, is highest (0.39) at the lower end of that range. Within 1.5 eV of the Fermi level it is lowest (0.22) at +1.10 eV.", "The rest of the states lies in shells that aren't named, such as most elements' outer s, or in no orbital, as between the atoms. At the Fermi level it is so large that the named shells are a poor description. Most metals' empty p shells aren't projected on, so their neighbours' counts and shares take in part of that weight."]}, "run_times": {"this_property": ["Our DFT code, r²SCAN single point with density of states (12 atoms, 9×9×9 k-mesh, 16×16×16 k-mesh for the density of states): 35 s on 16 vCPUs (AMD EPYC)."]}}